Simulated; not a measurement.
{"formula": "HfZrBiSb", "space_group": "P-3m1", "property": "electric field gradients and quadrupole couplings", "method": {"name": "r²SCAN+rVV10", "program": "dft", "known_error": "In our tests on 74 crystals, 83 quadrupole couplings of various elements lay typically 10% from the measured ones, and within 25% four times in five, though small ones can be far off."}, "notes": ["The gradients are for atoms at rest. Vzz is the tensor's principal value of largest size. A coupling is the size of eQVzz/h, for the isotope's tabulated quadrupole moment Q (Stone, IAEA, INDC(NDS)-0833, 2021, and for Bi arXiv:2503.19488). A site's number counts its element's sites in the structure's order. The gradients are calculated with harder PAW data than usual, which can change the gradients at elements other than Bi by about a tenth.", "Spin–orbit coupling is left out, which can move the gradients at and beside Hf, Bi and Sb. In our tests it moved some heavy elements' by next to nothing, and Bi's in Bi₂Se₃ by over half."], "caution": "Some of these results are doubtful; see the notes after them.", "structure": {"cell": {"a": 4.138, "c": 13.555}, "sites": [["Hf", "2d", "1/3", "2/3", 0.1133], ["Zr", "2d", "1/3", "2/3", 0.3854], ["Bi", "2d", "1/3", "2/3", 0.7528], ["Sb", "1a", 0, 0, 0], ["Sb", "1b", 0, 0, 0.5]], "relaxed_in": "r²SCAN+rVV10", "starting_structure": "a calculated one from the Open Quantum Materials Database"}, "values": {"sites": {"Hf": {"Vzz_1e21_V_per_m2": -7.82, "asymmetry": 0.0, "isotope": "177Hf", "quadrupole_coupling_size_MHz": 637, "highest_NQR_line_MHz": 137}, "Zr": {"Vzz_1e21_V_per_m2": -2.84, "asymmetry": 0.0, "isotope": "91Zr", "quadrupole_coupling_size_MHz": 12.1, "highest_NQR_line_MHz": 3.63}, "Bi": {"Vzz_1e21_V_per_m2": -6.84, "asymmetry": 0.0, "Vzz_axis": "along c", "isotope": "209Bi", "quadrupole_coupling_size_MHz": 69.8, "highest_NQR_line_MHz": 11.6}, "Sb1": {"Vzz_1e21_V_per_m2": 3.32, "asymmetry": 0.0, "isotope": "121Sb", "quadrupole_coupling_size_MHz": 43.6, "highest_NQR_line_MHz": 13.1}, "Sb2": {"Vzz_1e21_V_per_m2": 4.04, "asymmetry": 0.0, "isotope": "121Sb", "quadrupole_coupling_size_MHz": 53.1, "highest_NQR_line_MHz": 15.9}}}, "ground_state": {"method": "r²SCAN+rVV10", "program": "dft", "energy_above_hull_meV_per_atom": 72, "magnetic_order": "none"}, "notes_on_the_results": {"notes": ["By Löwdin's projections, Bi's p orbital along the axis of Vzz holds 1.26 electrons, and the two across it 1.22 each on average. These counts move charge from anions to cations, so they compare only between sites with like neighbours, and to about 0.03 electron. In our tests an imbalance of under 0.2 electron followed the gradient poorly.", "At Hf, Zr, Sb1 and Sb2, a coarser mesh of k-points may change the gradient by up to a quarter, or by 0.04 × 10²¹ V/m² where it is small."]}, "run_times": {"this_property": ["r²SCAN+rVV10 single point with electric field gradients, 2 runs (8 atoms, 800 eV cutoff): 32 s (2,178 k-points) and 54 s (900 k-points) on 16 vCPUs.", "r²SCAN+rVV10 single point (8 atoms, 576 k-points): 47 s on 4 vCPUs (Intel Xeon).", "Together these used 26 vCPU-minutes."]}}